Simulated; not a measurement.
{"series": "Cd on Ga in GaAs", "what_changes": "the dopant's concentration, and with it the shape of its ordered array", "about": "These values are gathered from the members' own records, and the series may have further members that aren't given here. A pair of members is compared in the methods that have both. The methods disagree on it if two put it in opposite orders, each by more than any stated margin, and it's otherwise too close to tell if one is within that margin. Signs are counted likewise. A percentage is null where the mean size is within the margin. Agreement between methods doesn't show that they're right.", "quantities": [{"quantity": "free electrons for each dopant, with holes negative", "methods_and_checks": ["Plane-wave PAW calculations in VASP 6.6.1 (our patched build) of ordered supercells with the undoped lattice, on r²SCAN's structures (with rVV10 in a layered host), with no spin–orbit coupling. Our own script unfolds their bands onto the host's."], "members": [{"member": "1.56% of the Ga sites (3.4×10²⁰ cm⁻³)", "r²SCAN": -1.0, "TASK": -1.0, "LAK": -1.0}, {"member": "3.12% of the Ga sites (6.9×10²⁰ cm⁻³)", "HSE06": -1.0, "r²SCAN": -1.0, "TASK": -1.0, "LAK": -1.0}, {"member": "3.7% of the Ga sites (8.1×10²⁰ cm⁻³)", "HSE06": -1.0, "r²SCAN": -1.0, "TASK": -1.0, "LAK": -1.0}, {"member": "6.25% of the Ga sites (1.4×10²¹ cm⁻³)", "HSE06": -1.0, "r²SCAN": -1.0, "TASK": -1.0, "LAK": -1.0}], "agreement": {"margin": 0.15, "all methods": {"on_each_member's_sign": {"agree": 4, "disagree": 0}, "on_each_pair's_order": {"agree": 0, "disagree": 0, "too_close_to_tell": 6}}, "TASK against r²SCAN": {"on_each_member's_sign": {"agree": 4, "disagree": 0}, "on_each_pair's_order": {"agree": 0, "disagree": 0, "too_close_to_tell": 6}, "mean_difference": 0.0, "mean_absolute_difference_as_percent_of_the_mean_size": 0.0, "mean_absolute_difference_in_changes_between_members_as_percent_of_their_mean_size": null}, "LAK against r²SCAN": {"on_each_member's_sign": {"agree": 4, "disagree": 0}, "on_each_pair's_order": {"agree": 0, "disagree": 0, "too_close_to_tell": 6}, "mean_difference": 0.0, "mean_absolute_difference_as_percent_of_the_mean_size": 0.0, "mean_absolute_difference_in_changes_between_members_as_percent_of_their_mean_size": null}, "HSE06 against r²SCAN": {"on_each_member's_sign": {"agree": 3, "disagree": 0}, "on_each_pair's_order": {"agree": 0, "disagree": 0, "too_close_to_tell": 3}, "mean_difference": 0.0, "mean_absolute_difference_as_percent_of_the_mean_size": 0.0, "mean_absolute_difference_in_changes_between_members_as_percent_of_their_mean_size": null}}}, {"quantity": "the change in the gap between the host's band edges, at the undoped lattice, in eV", "methods_and_checks": ["Plane-wave PAW calculations in VASP 6.6.1 (our patched build) of ordered supercells with the undoped lattice, on r²SCAN's structures (with rVV10 in a layered host), with no spin–orbit coupling. Our own script unfolds their bands onto the host's. None of these functionals has the carriers' dynamical screening, which narrows a real doped crystal's gap, and only the hybrid has part of their exchange. The gap's narrowing by carriers missed our check: for Si in β-Ga₂O₃ and Zn in GaAs, HSE06 gave only about 12% of that inferred from measurements, and the meta-GGAs about 5%. For 11 isovalent dopants in tetrahedral hosts and In₂O₃, HSE06's change of gap, with the lattice free, always had the measured sign, and a median error of 0.02 eV, or 18% (15 to 34% in the meta-GGAs). It missed our check on the differences between one host's dopants. The array's shape matters. For 147 dopants in two shapes of cell, scaled to one concentration, r²SCAN's change of gap differed by a median of 0.012 eV (28% of it), and for one in ten by over 0.04 eV, or more than its own size. The edges are the host's own, at Γ and at Γ, and each is the mean of any states that the dopant splits, at one k-point of the cell. Its own states, a split-off one or another valley may lie further into the gap."], "members": [{"member": "1.56% of the Ga sites (3.4×10²⁰ cm⁻³)", "r²SCAN": -0.043, "TASK": -0.053, "LAK": -0.056}, {"member": "3.12% of the Ga sites (6.9×10²⁰ cm⁻³)", "HSE06": -0.071, "r²SCAN": -0.052, "TASK": -0.071, "LAK": -0.074}, {"member": "3.7% of the Ga sites (8.1×10²⁰ cm⁻³)", "HSE06": -0.126, "r²SCAN": -0.096, "TASK": -0.112, "LAK": -0.118}, {"member": "6.25% of the Ga sites (1.4×10²¹ cm⁻³)", "HSE06": -0.057, "r²SCAN": -0.04, "TASK": -0.048, "LAK": -0.07}], "agreement": {"margin": 0.01, "all methods": {"on_each_member's_sign": {"agree": 4, "disagree": 0}, "on_each_pair's_order": {"agree": 3, "disagree": 0, "too_close_to_tell": 3}}, "TASK against r²SCAN": {"on_each_member's_sign": {"agree": 4, "disagree": 0}, "on_each_pair's_order": {"agree": 4, "disagree": 0, "too_close_to_tell": 2}, "mean_difference": -0.0132, "mean_absolute_difference_as_percent_of_the_mean_size": 22.9, "mean_absolute_difference_in_changes_between_members_as_percent_of_their_mean_size": 22.0}, "LAK against r²SCAN": {"on_each_member's_sign": {"agree": 4, "disagree": 0}, "on_each_pair's_order": {"agree": 3, "disagree": 0, "too_close_to_tell": 3}, "mean_difference": -0.0217, "mean_absolute_difference_as_percent_of_the_mean_size": 37.7, "mean_absolute_difference_in_changes_between_members_as_percent_of_their_mean_size": 28.8}, "HSE06 against r²SCAN": {"on_each_member's_sign": {"agree": 3, "disagree": 0}, "on_each_pair's_order": {"agree": 3, "disagree": 0}, "mean_difference": -0.022, "mean_absolute_difference_as_percent_of_the_mean_size": 35.1, "mean_absolute_difference_in_changes_between_members_as_percent_of_their_mean_size": 23.2}}}, {"quantity": "the change in the gap once the lattice is free, in eV", "methods_and_checks": ["Plane-wave PAW calculations in VASP 6.6.1 (our patched build) of ordered supercells with the undoped lattice, on r²SCAN's structures (with rVV10 in a layered host), with no spin–orbit coupling. Our own script unfolds their bands onto the host's. None of these functionals has the carriers' dynamical screening, which narrows a real doped crystal's gap, and only the hybrid has part of their exchange. The gap's narrowing by carriers missed our check: for Si in β-Ga₂O₃ and Zn in GaAs, HSE06 gave only about 12% of that inferred from measurements, and the meta-GGAs about 5%. For 11 isovalent dopants in tetrahedral hosts and In₂O₃, HSE06's change of gap, with the lattice free, always had the measured sign, and a median error of 0.02 eV, or 18% (15 to 34% in the meta-GGAs). It missed our check on the differences between one host's dopants. The array's shape matters. For 147 dopants in two shapes of cell, scaled to one concentration, r²SCAN's change of gap differed by a median of 0.012 eV (28% of it), and for one in ten by over 0.04 eV, or more than its own size. The edges are the host's own, at Γ and at Γ, and each is the mean of any states that the dopant splits, at one k-point of the cell. Its own states, a split-off one or another valley may lie further into the gap. To that is added the undoped host's change of gap, in r²SCAN, under the strain that would free the doped cell."], "members": [{"member": "1.56% of the Ga sites (3.4×10²⁰ cm⁻³)", "r²SCAN": -0.068, "TASK": -0.078, "LAK": -0.081}, {"member": "3.12% of the Ga sites (6.9×10²⁰ cm⁻³)", "HSE06": -0.122, "r²SCAN": -0.103, "TASK": -0.121, "LAK": -0.125}, {"member": "3.7% of the Ga sites (8.1×10²⁰ cm⁻³)", "HSE06": -0.187, "r²SCAN": -0.156, "TASK": -0.173, "LAK": -0.179}, {"member": "6.25% of the Ga sites (1.4×10²¹ cm⁻³)", "HSE06": -0.157, "r²SCAN": -0.139, "TASK": -0.147, "LAK": -0.17}], "agreement": {"margin": 0.01, "all methods": {"on_each_member's_sign": {"agree": 4, "disagree": 0}, "on_each_pair's_order": {"agree": 5, "disagree": 0, "too_close_to_tell": 1}}, "TASK against r²SCAN": {"on_each_member's_sign": {"agree": 4, "disagree": 0}, "on_each_pair's_order": {"agree": 6, "disagree": 0}, "mean_difference": -0.0132, "mean_absolute_difference_as_percent_of_the_mean_size": 11.4, "mean_absolute_difference_in_changes_between_members_as_percent_of_their_mean_size": 12.3}, "LAK against r²SCAN": {"on_each_member's_sign": {"agree": 4, "disagree": 0}, "on_each_pair's_order": {"agree": 5, "disagree": 0, "too_close_to_tell": 1}, "mean_difference": -0.0222, "mean_absolute_difference_as_percent_of_the_mean_size": 19.1, "mean_absolute_difference_in_changes_between_members_as_percent_of_their_mean_size": 18.3}, "HSE06 against r²SCAN": {"on_each_member's_sign": {"agree": 3, "disagree": 0}, "on_each_pair's_order": {"agree": 3, "disagree": 0}, "mean_difference": -0.0227, "mean_absolute_difference_as_percent_of_the_mean_size": 17.1, "mean_absolute_difference_in_changes_between_members_as_percent_of_their_mean_size": 24.5}}}, {"quantity": "the Fermi level's depth into the valence band, in eV", "methods_and_checks": ["Plane-wave PAW calculations in VASP 6.6.1 (our patched build) of ordered supercells with the undoped lattice, on r²SCAN's structures (with rVV10 in a layered host), with no spin–orbit coupling. Our own script unfolds their bands onto the host's. The rise of the absorption edge, or of the Fermi level over the valence edge, missed our check: for 10 donors in oxides and GaN, HSE06's was always above the measured one, by a median of 0.24 eV, or 82%, and the meta-GGAs' by 0.23 to 0.29 eV. It had the right order in 39 of the 41 pairs of one lab's samples that differ by over 0.05 eV. Between two shapes of cell, for 120 donors and acceptors in r²SCAN, the dopant's effect on the Fermi level differed by a median of 0.006 eV (2% of its depth), and for one in ten by over 0.04 eV (9%). Its effect on the mass differed by under 4% of the mass for nine in ten."], "members": [{"member": "1.56% of the Ga sites (3.4×10²⁰ cm⁻³)", "r²SCAN": 0.136, "TASK": 0.142, "LAK": 0.132}, {"member": "3.12% of the Ga sites (6.9×10²⁰ cm⁻³)", "HSE06": 0.217, "r²SCAN": 0.209, "TASK": 0.218, "LAK": 0.203}, {"member": "3.7% of the Ga sites (8.1×10²⁰ cm⁻³)", "HSE06": 0.257, "r²SCAN": 0.243, "TASK": 0.251, "LAK": 0.236}, {"member": "6.25% of the Ga sites (1.4×10²¹ cm⁻³)", "HSE06": 0.318, "r²SCAN": 0.308, "TASK": 0.318, "LAK": 0.298}], "agreement": {"margin": 0.03, "all methods": {"on_each_member's_sign": {"agree": 4, "disagree": 0}, "on_each_pair's_order": {"agree": 6, "disagree": 0}}, "TASK against r²SCAN": {"on_each_member's_sign": {"agree": 4, "disagree": 0}, "on_each_pair's_order": {"agree": 6, "disagree": 0}, "mean_difference": 0.00825, "mean_absolute_difference_as_percent_of_the_mean_size": 3.7, "mean_absolute_difference_in_changes_between_members_as_percent_of_their_mean_size": 2.4}, "LAK against r²SCAN": {"on_each_member's_sign": {"agree": 4, "disagree": 0}, "on_each_pair's_order": {"agree": 6, "disagree": 0}, "mean_difference": -0.00675, "mean_absolute_difference_as_percent_of_the_mean_size": 3.0, "mean_absolute_difference_in_changes_between_members_as_percent_of_their_mean_size": 3.5}, "HSE06 against r²SCAN": {"on_each_member's_sign": {"agree": 3, "disagree": 0}, "on_each_pair's_order": {"agree": 3, "disagree": 0}, "mean_difference": 0.0107, "mean_absolute_difference_as_percent_of_the_mean_size": 4.2, "mean_absolute_difference_in_changes_between_members_as_percent_of_their_mean_size": 6.1}}}, {"quantity": "the holes' optical mass, in free electron masses", "methods_and_checks": ["Plane-wave PAW calculations in VASP 6.6.1 (our patched build) of ordered supercells with the undoped lattice, on r²SCAN's structures (with rVV10 in a layered host), with no spin–orbit coupling. Our own script unfolds their bands onto the host's. The masses missed our check against measured plasma energies: for 10 pairs of host and dopant, HSE06's median error was 32%, and the meta-GGAs' 19 to 34%. In HSE06, Mo in In₂O₃ got no mass, and counts as a miss. P in Ge was within 1%, Sn in In₂O₃ about 10% too light, C in GaAs 45% too heavy, and Nb in SrTiO₃ 65% too light. Two labs' masses for Al in ZnO themselves differ by a factor of 1.8. Between two shapes of cell, for 120 donors and acceptors in r²SCAN, the dopant's effect on the Fermi level differed by a median of 0.006 eV (2% of its depth), and for one in ten by over 0.04 eV (9%). Its effect on the mass differed by under 4% of the mass for nine in ten."], "members": [{"member": "1.56% of the Ga sites (3.4×10²⁰ cm⁻³)", "r²SCAN": 0.409, "TASK": 0.402, "LAK": 0.431}, {"member": "3.12% of the Ga sites (6.9×10²⁰ cm⁻³)", "HSE06": 0.401, "r²SCAN": 0.411, "TASK": 0.404, "LAK": 0.43}, {"member": "3.7% of the Ga sites (8.1×10²⁰ cm⁻³)", "HSE06": 0.409, "r²SCAN": 0.421, "TASK": 0.416, "LAK": 0.443}, {"member": "6.25% of the Ga sites (1.4×10²¹ cm⁻³)", "HSE06": 0.436, "r²SCAN": 0.45, "TASK": 0.442, "LAK": 0.469}], "agreement": {"margin": 0.03, "all methods": {"on_each_member's_sign": {"agree": 4, "disagree": 0}, "on_each_pair's_order": {"agree": 2, "disagree": 0, "too_close_to_tell": 4}}, "TASK against r²SCAN": {"on_each_member's_sign": {"agree": 4, "disagree": 0}, "on_each_pair's_order": {"agree": 2, "disagree": 0, "too_close_to_tell": 4}, "mean_difference": -0.00675, "mean_absolute_difference_as_percent_of_the_mean_size": 1.6, "mean_absolute_difference_in_changes_between_members_as_percent_of_their_mean_size": null}, "LAK against r²SCAN": {"on_each_member's_sign": {"agree": 4, "disagree": 0}, "on_each_pair's_order": {"agree": 2, "disagree": 0, "too_close_to_tell": 4}, "mean_difference": 0.0205, "mean_absolute_difference_as_percent_of_the_mean_size": 4.8, "mean_absolute_difference_in_changes_between_members_as_percent_of_their_mean_size": null}, "HSE06 against r²SCAN": {"on_each_member's_sign": {"agree": 3, "disagree": 0}, "on_each_pair's_order": {"agree": 1, "disagree": 0, "too_close_to_tell": 2}, "mean_difference": -0.012, "mean_absolute_difference_as_percent_of_the_mean_size": 2.8, "mean_absolute_difference_in_changes_between_members_as_percent_of_their_mean_size": null}}}, {"quantity": "the holes' optical mass over that of the undoped host's rigid bands with as many, less one, in %", "methods_and_checks": ["Plane-wave PAW calculations in VASP 6.6.1 (our patched build) of ordered supercells with the undoped lattice, on r²SCAN's structures (with rVV10 in a layered host), with no spin–orbit coupling. Our own script unfolds their bands onto the host's. Between two shapes of cell, for 120 donors and acceptors in r²SCAN, the dopant's effect on the Fermi level differed by a median of 0.006 eV (2% of its depth), and for one in ten by over 0.04 eV (9%). Its effect on the mass differed by under 4% of the mass for nine in ten."], "members": [{"member": "1.56% of the Ga sites (3.4×10²⁰ cm⁻³)", "r²SCAN": 6.0, "TASK": 7.0, "LAK": 7.0}, {"member": "3.12% of the Ga sites (6.9×10²⁰ cm⁻³)", "HSE06": 1.0, "r²SCAN": 2.0, "TASK": 3.0, "LAK": 3.0}, {"member": "3.7% of the Ga sites (8.1×10²⁰ cm⁻³)", "HSE06": 2.0, "r²SCAN": 3.0, "TASK": 4.0, "LAK": 4.0}, {"member": "6.25% of the Ga sites (1.4×10²¹ cm⁻³)", "HSE06": 3.0, "r²SCAN": 5.0, "TASK": 5.0, "LAK": 5.0}], "agreement": {"margin": 8.0, "all methods": {"on_each_member's_sign": {"agree": 0, "disagree": 0, "too_close_to_tell": 4}, "on_each_pair's_order": {"agree": 0, "disagree": 0, "too_close_to_tell": 6}}, "TASK against r²SCAN": {"on_each_member's_sign": {"agree": 0, "disagree": 0, "too_close_to_tell": 4}, "on_each_pair's_order": {"agree": 0, "disagree": 0, "too_close_to_tell": 6}, "mean_difference": 0.75, "mean_absolute_difference_as_percent_of_the_mean_size": null, "mean_absolute_difference_in_changes_between_members_as_percent_of_their_mean_size": null}, "LAK against r²SCAN": {"on_each_member's_sign": {"agree": 0, "disagree": 0, "too_close_to_tell": 4}, "on_each_pair's_order": {"agree": 0, "disagree": 0, "too_close_to_tell": 6}, "mean_difference": 0.75, "mean_absolute_difference_as_percent_of_the_mean_size": null, "mean_absolute_difference_in_changes_between_members_as_percent_of_their_mean_size": null}, "HSE06 against r²SCAN": {"on_each_member's_sign": {"agree": 0, "disagree": 0, "too_close_to_tell": 3}, "on_each_pair's_order": {"agree": 0, "disagree": 0, "too_close_to_tell": 3}, "mean_difference": -1.33, "mean_absolute_difference_as_percent_of_the_mean_size": null, "mean_absolute_difference_in_changes_between_members_as_percent_of_their_mean_size": null}}}, {"quantity": "the rise of the vertical absorption edge with holes, at the undoped lattice, in eV", "methods_and_checks": ["Plane-wave PAW calculations in VASP 6.6.1 (our patched build) of ordered supercells with the undoped lattice, on r²SCAN's structures (with rVV10 in a layered host), with no spin–orbit coupling. Our own script unfolds their bands onto the host's. None of these functionals has the carriers' dynamical screening, which narrows a real doped crystal's gap, and only the hybrid has part of their exchange. The rise of the absorption edge, or of the Fermi level over the valence edge, missed our check: for 10 donors in oxides and GaN, HSE06's was always above the measured one, by a median of 0.24 eV, or 82%, and the meta-GGAs' by 0.23 to 0.29 eV. It had the right order in 39 of the 41 pairs of one lab's samples that differ by over 0.05 eV."], "members": [{"member": "1.56% of the Ga sites (3.4×10²⁰ cm⁻³)", "r²SCAN": 0.212, "TASK": 0.201, "LAK": 0.187}, {"member": "3.12% of the Ga sites (6.9×10²⁰ cm⁻³)", "HSE06": 0.328, "r²SCAN": 0.341, "TASK": 0.321, "LAK": 0.3}, {"member": "3.7% of the Ga sites (8.1×10²⁰ cm⁻³)", "HSE06": 0.333, "r²SCAN": 0.352, "TASK": 0.332, "LAK": 0.308}, {"member": "6.25% of the Ga sites (1.4×10²¹ cm⁻³)", "HSE06": 0.537, "r²SCAN": 0.547, "TASK": 0.533, "LAK": 0.487}], "agreement": {"margin": 0.03, "all methods": {"on_each_member's_sign": {"agree": 4, "disagree": 0}, "on_each_pair's_order": {"agree": 5, "disagree": 0, "too_close_to_tell": 1}}, "TASK against r²SCAN": {"on_each_member's_sign": {"agree": 4, "disagree": 0}, "on_each_pair's_order": {"agree": 5, "disagree": 0, "too_close_to_tell": 1}, "mean_difference": -0.0162, "mean_absolute_difference_as_percent_of_the_mean_size": 4.5, "mean_absolute_difference_in_changes_between_members_as_percent_of_their_mean_size": 3.2}, "LAK against r²SCAN": {"on_each_member's_sign": {"agree": 4, "disagree": 0}, "on_each_pair's_order": {"agree": 5, "disagree": 0, "too_close_to_tell": 1}, "mean_difference": -0.0425, "mean_absolute_difference_as_percent_of_the_mean_size": 11.7, "mean_absolute_difference_in_changes_between_members_as_percent_of_their_mean_size": 10.6}, "HSE06 against r²SCAN": {"on_each_member's_sign": {"agree": 3, "disagree": 0}, "on_each_pair's_order": {"agree": 2, "disagree": 0, "too_close_to_tell": 1}, "mean_difference": -0.014, "mean_absolute_difference_as_percent_of_the_mean_size": 3.4, "mean_absolute_difference_in_changes_between_members_as_percent_of_their_mean_size": 4.4}}}, {"quantity": "the lattice's mean linear strain over the dopants' density, in Å³", "methods_and_checks": ["r²SCAN in VASP 6.6.1 (our patched build): the stress of an ordered supercell, relaxed at the undoped lattice, over the host's stiffness. Against measured lattices, for 17 dopants in Si, Ge, diamond, GaAs, GaSb and two oxides, the median error in the strain over the dopants' density was 0.25 Å³, or 9%, with every sign right, which passed our check. In those oxides, Nb's in SrTiO₃ was 1% too large, and Sn's in In₂O₃ 37% too small. It has no layered host."], "members": [{"member": "1.56% of the Ga sites (3.4×10²⁰ cm⁻³)", "r²SCAN": 3.04}, {"member": "3.12% of the Ga sites (6.9×10²⁰ cm⁻³)", "r²SCAN": 3.09}, {"member": "3.7% of the Ga sites (8.1×10²⁰ cm⁻³)", "r²SCAN": 3.11}, {"member": "6.25% of the Ga sites (1.4×10²¹ cm⁻³)", "r²SCAN": 3.02}]}]}